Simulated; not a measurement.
{"formula": "ZrPtZn2", "space_group": "F-43m", "property": "Bader charges", "method": {"name": "r²SCAN, with Bader's analysis of the density", "program": "our DFT code", "known_error": "In our tests on over 100 crystals, our DFT code's and VASP's mean charges of an element differed by 0.01 e in the median, and by about 0.3 e at most, in perchlorates, where our DFT code's match a calculation with all the electrons."}, "notes": ["Sites are numbered by element in the order of the structure's list, and are given only where an element's atoms differ by 0.05 e or more.", "A Bader charge is not an oxidation state: in a salt it's usually smaller, and in an alloy it also counts how the atoms share the space.", "Our own script averages the atoms' charges, and gives any maximum of the density on a bond between two like atoms of a non-metal or metalloid to those atoms.", "Electrons between the atoms, as in an electride, count as an atom's unless the density has a maximum there.", "The values leave out spin–orbit coupling."], "values": {"mean_charges_e": {"Zr": 1.61, "Pt": -1.68, "Zn": 0.03}, "charges_of_unlike_sites_e": {"Zn1": 0.2, "Zn2": -0.14}, "mean_basin_volumes_Å3": {"Zr": 13.3, "Pt": 23.4, "Zn": 14.0}}, "structure": {"cell": {"a": 6.369}, "sites": [["Zr", "4a", 0, 0, 0], ["Pt", "4c", 0.25, 0.25, 0.25], ["Zn", "4b", 0.5, 0.5, 0.5], ["Zn", "4d", 0.75, 0.75, 0.75]], "relaxed_in": "r²SCAN", "starting_structure": "a calculated one from the Open Quantum Materials Database"}, "ground_state": {"method": "r²SCAN", "program": "our DFT code", "energy_above_hull_meV_per_atom": 50, "magnetic_order": "none"}, "run_times": {"this_property": ["Our DFT code, r²SCAN single point with Bader charges (4 atoms, 15×15×15 k-mesh): 14 s on 4 vCPUs (AMD EPYC)."]}}